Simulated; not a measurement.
{"material": "amorphous Fe₇₈B₁₂Zr₁₀", "nominal_atomic_percent": {"B": 12.0, "Fe": 78.0, "Zr": 10.0}, "how_its_cells_were_made": "The learned potential PET-OMat-S 1.0 cooled 4 melts of about 100 atoms (starting temperature 2700 to 3400 K) at 73 to 93 K/ps, with its pressure corrected to DFT's, to 45% of their starting temperature, and then to 300 K in a few ps. VASP, in r²SCAN at one k-point, with collinear spin from a ferromagnetic start, then relaxed each glass's atoms and volume at 0 K. So fast a quench leaves more disorder than a real glass has, and the composition may really crystallise or unmix.", "cell": "Number 1 of 4. One cell's values scatter about the glass's.", "atoms_in_the_cell": {"B": 12, "Fe": 78, "Zr": 10}, "structure": {"method": "A learned potential's quench, relaxed in r²SCAN by VASP.", "cubic_cell_side_angstrom": 10.699, "positions_angstrom": {"B": [[8.79, 6.28, 0.88], [9.83, 7.74, 0.16], [3.63, 9.17, 5.98], [2.78, 4.26, 9.15], [7.93, 9.18, 5.69], [3.2, 7.53, 1.28], [4.71, 0.73, 8.34], [9.12, 8.63, 2.94], [7.34, 4.31, 5.64], [5.31, 5.76, 10.48], [10.68, 0.08, 8.62], [1.14, 10.41, 9.81]], "Fe": [[1.32, 8.18, 0.74], [4.81, 4.36, 9.16], [4.58, 7.04, 5.42], [4.73, 0.95, 3.62], [4.86, 0.47, 6.14], [9.4, 5.09, 5.66], [6.84, 2.14, 2.52], [7.84, 0.58, 6.38], [1.09, 5.27, 8.4], [3.05, 0.84, 10.3], [0.21, 2.9, 4.09], [6.75, 8.72, 9.93], [7.5, 0.28, 0.26], [3.67, 2.54, 8.1], [6.64, 6.41, 1.12], [0.02, 1.25, 6.36], [2.96, 8.99, 9.95], [0.06, 0.85, 2.83], [0.44, 9.28, 3.09], [5.95, 8.96, 6.11], [5.35, 1.96, 9.84], [4.95, 1.31, 1.28], [6.77, 0.05, 8.5], [4.45, 3.22, 2.74], [3.38, 3.14, 0.29], [7.62, 2.55, 10.3], [7.96, 4.34, 1.48], [10.33, 4.64, 1.96], [2.75, 1.57, 2.35], [4.72, 9.28, 8.13], [8.41, 6.3, 3.05], [9.82, 3.49, 10.49], [4.89, 7.8, 0.23], [10.05, 9.55, 1.02], [9.44, 3.91, 8.23], [10.36, 7.16, 2.14], [7.17, 8.35, 3.78], [1.5, 10.62, 1.14], [8.78, 1.58, 4.23], [7.24, 6.68, 5.64], [5.75, 3.87, 0.78], [3.28, 5.11, 7.28], [4.67, 9.36, 4.17], [2.11, 3.92, 2.64], [8.53, 3.91, 3.8], [5.37, 4.84, 6.23], [1.5, 4.54, 0.11], [9.68, 6.35, 7.64], [8.98, 1.41, 8.48], [1.35, 6.27, 6.14], [8.04, 8.32, 1.21], [6.07, 9.85, 2.01], [9.19, 2.32, 1.87], [0.52, 5.36, 4.04], [4.95, 7.51, 2.67], [8.87, 2.86, 6.19], [7.61, 5.26, 7.5], [6.82, 0.01, 4.33], [3.58, 9.68, 1.86], [0.92, 2.45, 1.16], [6.43, 2.45, 4.88], [9.44, 10.09, 4.62], [3.19, 5.31, 4.37], [7.83, 8.3, 7.59], [10.05, 0.95, 10.67], [4.02, 5.46, 1.47], [3.0, 6.37, 9.9], [8.38, 7.07, 9.57], [8.44, 10.59, 2.46], [10.36, 5.84, 10.27], [7.5, 4.92, 9.89], [1.76, 6.09, 1.82], [2.96, 7.67, 7.39], [5.08, 10.27, 10.35], [0.81, 3.82, 6.32], [9.67, 9.82, 7.03], [9.0, 9.59, 9.51], [1.1, 8.97, 6.04]], "Zr": [[3.52, 2.9, 5.34], [5.55, 6.78, 8.21], [0.55, 8.15, 8.73], [2.37, 10.64, 7.63], [6.42, 2.69, 7.52], [2.16, 0.15, 4.5], [9.8, 7.58, 5.09], [2.36, 7.73, 3.85], [1.07, 2.42, 8.96], [6.02, 5.07, 3.58]]}}, "density": {"method": "The volume that VASP's r²SCAN gave after the learned potential's quench.", "known_error": "Against 31 measured amorphous metals it was 3% high on average, and its root-mean-square error in a change was 9%.", "g_per_cm3": 7.32}}